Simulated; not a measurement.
{"formula": "Y2Ni2Pt5Al", "space_group": "P4/mbm", "property": "magnetic ground state among collinear orders", "method": {"name": "r²SCAN", "program": "dft", "known_error": "On metals of V to Ni other than oxides and halides in our tests, it told rightly whether a magnet has a net moment or is an antiferromagnet in 82 of 96, made strong magnets' net moments 14% too large on average, and gave moments to 13 of 22 that have no magnetic order. Its competing phases and elements may have used any of our builds. Put on one zero, their energies agreed within 0.13 meV per atom in nine of ten, but about one magnetic run in fifty ended in another state."}, "notes": ["The moments are spins alone, and a site's is that within a sphere whose radius is about 0.4 of its atom's shortest bond.", "A label such as Pt1 counts that element's sites, in the structure's order.", "The values with spin–orbit coupling rest on a further run, with no atom moved and the spins started along c. All the others leave it out.", "Moments that are too large can reverse the polarisation's sign, as they do in iron.", "In our tests r²SCAN made most magnetic metals' net moments too large, a few by over half. A weak moment can be several times too large, and even a large one may not be real."], "caution": "Some of these results are doubtful; see the notes after them.", "values": {"magnetic_order": "ferromagnetic", "kind_of_order_is_decided_in_this_method": true, "net_moment_μB_per_formula_unit": 0.56, "magnetisation_T": 0.04, "site_moments_μB": {"Ni": 0.23, "Pt1": 0.06, "Pt2": 0.03}, "spin_polarisation_at_fermi_level_percent": -14, "with_spin_orbit": {"sizes_of_spin_moments_μB": {"Ni": 0.21}, "net_spin_moment_μB_per_formula_unit": 0.48}, "without_it_on_the_same_k_points": {"sizes_of_spin_moments_μB": {"Ni": 0.22}, "net_spin_moment_μB_per_formula_unit": 0.49}, "list_of_orders": [{"order": "parallel spins", "energy_meV_per_magnetic_atom": 0}, {"order": "no moments", "energy_meV_per_magnetic_atom": 5.3}]}, "structure": {"cell": {"a": 9.189, "c": 3.857}, "sites": [["Y", "4g", 0.174, 0.674, 0], ["Ni", "4g", 0.3758, 0.8758, 0], ["Pt", "2c", 0, 0.5, 0.5], ["Pt", "8j", 0.0683, 0.2044, 0.5], ["Al", "2a", 0, 0, 0]], "relaxed_in": "r²SCAN", "starting_structure": "a calculated one from the Alexandria database"}, "ground_state": {"method": "r²SCAN", "program": "dft", "energy_above_hull_meV_per_atom": 47}, "notes_on_the_results": {"notes": ["By their coarse meshes of k-points, the list's energies can be several meV off.", "The polarisation is averaged over about 0.1 eV, and is negative since it favours the minority spin.", "DFT often gives a metal weak moments that the real one lacks, so this one's may not be real.", "This is the lowest state found from seven collinear starts. The list's distances and energies, per Ni, are from rougher runs with fewer k-points, on the structure relaxed from parallel spins. With the full k-points, and relaxed only where that promised a gain, the best other state lies 4.6 meV per Ni higher."]}}